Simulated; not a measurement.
{"formula": "TiNiP", "space_group": "P-62m", "property": "Bader charges", "method": {"name": "r²SCAN, with Bader's analysis of the density", "program": "our DFT code", "known_error": "In our tests on over 100 crystals, our DFT code's and VASP's mean charges of an element differed by 0.01 e in the median, and by about 0.3 e at most, in perchlorates, where our DFT code's match a calculation with all the electrons."}, "notes": ["Sites are numbered by element in the order of the structure's list, and are given only where an element's atoms differ by 0.05 e or more.", "A Bader charge is not an oxidation state: in a salt it's usually smaller, and in an alloy it also counts how the atoms share the space.", "Our own script averages the atoms' charges, and gives any maximum of the density on a bond between two like atoms of a non-metal or metalloid to those atoms.", "Electrons between the atoms, as in an electride, count as an atom's unless the density has a maximum there."], "caution": "The crystal's structure or ground state is in some doubt; see the notes after the results.", "structure": {"cell": {"a": 5.984, "c": 3.592}, "sites": [["Ti", "3f", 0.4093, 0, 0], ["Ni", "3g", 0.7453, 0, 0.5], ["P", "1a", 0, 0, 0], ["P", "2d", "1/3", "2/3", 0.5]], "relaxed_in": "r²SCAN", "starting_structure": "a calculated one from the Alexandria database"}, "values": {"mean_charges_e": {"Ti": 1.44, "Ni": -0.17, "P": -1.26}, "charges_of_unlike_sites_e": {"P1": -1.05, "P2": -1.37}, "mean_basin_volumes_Å3": {"Ti": 9.4, "Ni": 11.4, "P": 16.3}}, "ground_state": {"method": "r²SCAN", "program": "our DFT code", "energy_above_hull_meV_per_atom": 40, "magnetic_order": "ferromagnetic"}, "notes_on_the_results": {"notes": ["The remaining notes are on the crystal's structure and ground state.", "The crystal lies 40 meV per atom above another structure of this formula, one from the Materials Project in space group Pnma.", "DFT often gives a metal weak moments that the real one lacks, so this one's may not be real."]}, "run_times": {"this_property": ["Our DFT code, r²SCAN single point with Bader charges (9 atoms, 1,134 k-points, spin-polarised): 4.1 min on 4 vCPUs (Intel Xeon)."]}}